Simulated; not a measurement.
{"formula": "Ba2PbO3", "space_group": "P-1", "property": "lattice thermal conductivity", "of": {"temperature_K": 600}, "method": {"name": "the phonons' Boltzmann equation with three-phonon, four-phonon and isotope scattering, and wave-like tunnelling between branches, on forces from r²SCAN", "program": "The DFT code, phono3py 4.13 and FourPhonon 1.3, with our own scripts for the force constants", "known_error": "In our tests near 300 K, some in PBEsol, crystals that were too anharmonic for this method or had imaginary modes came out at 0.3 to 4 times the measured value."}, "notes": ["The crystal is taken as perfectly ordered, and any mixing of its elements on one kind of site, as in a solid solution, would usually lower the conductivity, and greatly if their masses differ widely.", "An element's sites are numbered in the order in which the structure lists them.", "Wavevectors q are in the reciprocal axes of the conventional cell.", "The vibrations are calculated without spin–orbit coupling, which can shift them with such heavy atoms.", "The remaining notes are on the crystal's structure and ground state.", "The gap in r²SCAN is typically 20 to 30% too narrow, by our tests."], "caution": "Some of these results are doubtful; see the notes after them.", "values": {"conductivity_W_per_m_K": null}, "structure": {"cell": {"a": 5.896, "b": 6.579, "c": 7.257, "alpha": 89.53, "beta": 106.11, "gamma": 95.79}, "sites": [["Ba", "2i", 0.104, 0.2623, 0.123], ["Ba", "2i", 0.195, 0.7877, 0.504], ["Pb", "2i", 0.4034, 0.2857, 0.7708], ["O", "2i", 0.1239, 0.4859, 0.7526], ["O", "2i", 0.1427, 0.0382, 0.8001], ["O", "2i", 0.3382, 0.2099, 0.4671]], "relaxed_in": "r²SCAN", "starting_structure": "a calculated one from the Alexandria database"}, "ground_state": {"method": "r²SCAN", "program": "dft", "energy_above_hull_meV_per_atom": 42, "magnetic_order": "none"}, "notes_on_the_results": {"notes": ["The conductivity isn't settled, since at 600 K the calculated widths of its phonons are on average 10.2% of their frequencies, and we trust this perturbation theory only up to 8%. The fitted force constants give no imaginary phonon.", "The solution itself came to 1.06 W/(m K), as a mean over directions. That and the figures below may be far off, and count as no values. In our tests, crystals that were too anharmonic mostly came out at 0.4 to 0.9 times their measured conductivities, but CuI at 4 times. The force constants were fitted to the forces in 142 randomly displaced supercells, with Born charges found by perturbation theory with r²SCAN.", "By direction, the solution came to 1.01 W/(m K) along a, 1.24 along b and 1.09 along c, and its principal values are 0.63, 1.25 and 1.29. The lowest lies 35° from the normal to b and c.", "The heat capacity is 1.80 MJ/(m³ K). In displacements as large as classical thermal motion's, the cubic forces are 29% of the harmonic ones. The strongest bonds set that figure, which says little of a loosely held atom. Over all the modes, most of which carry little heat, the phonons' widths are on average 10.2% of their frequencies. Four-phonon collisions make 12% of the scattering of those that carry the heat.", "Half of the heat is carried by phonons below 31 cm⁻¹, and nine tenths below 149, in a spectrum that reaches 570 and whose widest gap runs from 360 to 399. Half is carried by free paths of over 10 nm, in modes that hold 1.1% of the heat capacity. Half is carried by phonons that are faster than 1.6 km/s, and half by those that live longer than 5.5 ps. These medians follow whichever modes still carry the heat, so more scattering can raise them. Those figures are of the mean over directions. In the worst one, half of the heat is carried by modes that hold 0.59% of the heat capacity, and the carriers' velocities have a median component that way of 1.0 km/s, and their lifetimes a median of 6.6 ps. In the best, those are 0.76%, 1.3 km/s and 5.0 ps.", "By frequency, in steps of 50 cm⁻¹ from zero, the shares of the heat are 74, 13, 4, 2, 1, 1, 1 and 0%, with 5% above 400. By branch, counted from the lowest at each wavevector, the first 6 carry 24, 28, 25, 2, 2 and 1%, and the other 30 together 19%.", "These are the 8 modes with the largest shares of the heat on this mesh of 891 wavevectors, each with its number of equivalent wavevectors, its frequency, speed and lifetime, and their joint share: branch 3 at q = (0, 1/9, 0), ×2, 20 cm⁻¹, 3.4 km/s, 19 ps, 2.0%; branch 3 at q = (1/11, 0, 0), ×2, 14 cm⁻¹, 2.9 km/s, 28 ps, 1.9%; branch 3 at q = (0, 0, 1/9), ×2, 18 cm⁻¹, 3.7 km/s, 17 ps, 1.8%; branch 1 at q = (0, 0, 1/9), ×2, 8 cm⁻¹, 1.6 km/s, 76 ps, 1.5%; branch 2 at q = (0, 1/9, 0), ×2, 10 cm⁻¹, 1.9 km/s, 40 ps, 1.3%; branch 2 at q = (0, 0, 1/9), ×2, 9 cm⁻¹, 1.8 km/s, 48 ps, 1.2%; branch 2 at q = (1/11, 0, 0), ×2, 10 cm⁻¹, 2.0 km/s, 34 ps, 1.1%; branch 2 at q = (0, 1/9, −1/9), ×2, 14 cm⁻¹, 2.2 km/s, 29 ps, 1.1%. The modes nearest Γ also stand for the longer waves that the mesh misses, so their shares, and those of the lowest frequencies, depend on the mesh.", "It would be 10% higher without four-phonon scattering, the same with one isotope of each element, and the same by relaxation times, which treat every collision as resisting the flow. Tunnelling between modes gives 30% of it, or 0.31 W/(m K), which is left out of the shares of the heat above. Our own correction for the longest sound waves, which phono3py's mesh samples poorly, gives 8% of the conductivity. In grains of 100 nm, whose walls scatter every phonon, it is 0.93 W/(m K), or 88% as much. That includes 0.31 W/(m K) of tunnelling, which was calculated again with the walls' scattering added to the modes' widths. Of the heat in those grains, tunnelling aside, half is carried below 35 cm⁻¹ and nine tenths below 203, and the lowest three branches carry 72%. With tunnelling, the conductivity within such a grain is 0.91 W/(m K) along a, 1.10 along b and 0.95 along c. Tunnelling isn't calculated again for the mean values without four-phonon scattering and with one isotope of each element, but is held at 0.31 W/(m K).", "By the fitted force constants, the lowest optical mode at Γ is 58 cm⁻¹, with 75% of its kinetic energy on Pb and 21% on Ba (16% on Ba1); and the lowest mode of the waves that double the cell, at q = (0, 0, 1/2), is 29 cm⁻¹, with 47% of its kinetic energy on Pb and 45% on Ba (30% on Ba2 and 15% on Ba1). Under 40 cm⁻¹ the fit can be off by tens of cm⁻¹, and can hide a weak instability. A mode can be low because its atoms are heavy, so these shares needn't show which atom is held most loosely.", "At 600 K its phonons are strongly damped. Heat then also shifts their frequencies, which is left out, and can change the value by a third or more.", "A separate calculation of its harmonic spectrum, by frozen waves, found no imaginary mode at its own wavevectors."]}, "run_times": {"this_property": ["Drawing of randomly displaced supercells: 3 s on 4 vCPUs (AMD EPYC).", "r²SCAN single point, 78 runs: from 7 s (36 atoms, 4 k-points) to 13 s (48 atoms, 4 k-points) on 4 vCPUs (AMD EPYC), summing to 13 min.", "r²SCAN single point, 68 runs: from 5 s (60 atoms, 4 k-points) to 22 s (60 atoms, 6 k-points) on 16 vCPUs, summing to 13 min.", "r²SCAN DFPT permittivity and Born charges with their ground state (12 atoms, 45 k-points, further k-points of its own for the field's response): 25 s on 16 vCPUs (Intel Xeon).", "phono3py and FourPhonon, phonon Boltzmann transport with three-phonon scattering and randomly sampled four-phonon processes, after a fit of force constants to given forces (12 atoms, 891 three-phonon q-points): 11 min on 16 vCPUs (AMD EPYC).", "Together these used 7.4 vCPU-hours."]}}